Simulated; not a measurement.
{"formula": "Sr2CoRuSi2", "space_group": "P-4m2", "property": "relaxed structure and formation energy", "method": {"name": "r²SCAN+rVV10", "program": "dft", "known_error": "On layered crystals in our tests, it missed measured formation enthalpies by 0.08 eV per atom and volumes by 1.9% on average. Its competing phases and elements may have used any of our builds. Put on one zero, their energies agreed within 0.13 meV per atom in nine of ten, but about one magnetic run in fifty ended in another state."}, "notes": ["A learned potential took the relaxation's first steps, and DFT finished it. No distortion of lower symmetry was looked for, except any that an order of spins or orbitals brings, so the crystal may be unstable against one.", "The hull is built from a list of measured and predicted phases of these elements, in the same method. Most of those were relaxed by a learned potential and then loosely by DFT, which in a few left the potential's cell as it was.", "In our tests the cohesive energies of 22 transition metals missed by 0.4 eV per atom on average, and a compound carries its elements' errors in proportion.", "The states at the Fermi level are averaged over about 0.1 eV.", "Our list of phases has no other structure of this formula, so none was compared.", "r²SCAN puts the magnetic metals Cr, Fe and Co too low in energy beside many of their compounds, so one that has been made can seem unstable, most of all where that element is among its competing phases. In our tests, the formation energies of CoSb, Co₂P, Zr₂Co, HfCo₂, FeGe, FeSi and Cr₃Si lay about 0.1 to 0.2 eV per atom above measured ones, but those of Pt's alloys with Cr or Fe (CrPt₃, FePt, FePt₃ and Fe₃Pt) lay about as far below."], "caution": "Some of these results are doubtful; see the notes after them.", "values": {"formation_energy_eV_per_atom": -0.512, "energy_above_hull_meV_per_atom": 21, "cohesive_energy_eV_per_atom": 4.71, "band_gap_eV": 0.0, "states_at_fermi_level_per_eV_per_atom": 0.48, "unenhanced_sommerfeld_coefficient_mJ_per_K2_per_mol_of_atoms": 1.14, "density_g_per_cm3": 4.58, "volume_Å3_per_atom": 23.63, "magnetic_order": "ferromagnetic", "kind_of_order_is_decided_in_this_method": false, "net_moment_μB_per_formula_unit": 0.52, "dimensions_of_bonding": 2, "is_polar": false, "nearest_neighbours_Å": {"Co–Si": 2.31, "Ru–Si": 2.31, "Sr–Si": 3.23}, "neighbours": {"Sr": "4 Si at 3.23 Å, 2 Co at 3.27 Å, 2 Ru at 3.27 Å and 4 Sr at 4.07 Å [1 more Si at 3.66 Å]", "Co": "4 Si at 2.31 Å, 4 Ru at 2.88 Å and 4 Sr at 3.27 Å", "Ru": "4 Si at 2.31 Å, 4 Co at 2.88 Å and 4 Sr at 3.27 Å", "Si": "2 Co at 2.31 Å, 2 Ru at 2.31 Å and 4 Sr at 3.23 Å [1 more Sr at 3.66 Å]"}, "shortest_distances_of_other_pairs_Å": {"Si–Si": 3.62}, "lowest_mixture_of_other_formulas": [{"formula": "SrRu2Si2", "space_group": "Fddd", "share_of_atoms": 0.417, "formation_energy_eV_per_atom": -0.739, "structure_is_from": "Alexandria"}, {"formula": "Sr2Si", "space_group": "Pnma", "share_of_atoms": 0.25, "formation_energy_eV_per_atom": -0.48, "structure_is_from": "the Materials Project"}, {"formula": "SrCoSi", "space_group": "P4/nmm", "share_of_atoms": 0.25, "formation_energy_eV_per_atom": -0.421, "structure_is_by_analogy": true}, {"formula": "Co", "share_of_atoms": 0.083}], "energy_above_that_mixture_meV_per_atom": 21}, "structure": {"cell": {"a": 4.072, "c": 8.551}, "sites": [["Sr", "2g", 0, 0.5, 0.2996], ["Co", "1a", 0, 0, 0], ["Ru", "1b", 0.5, 0.5, 0], ["Si", "2g", 0, 0.5, 0.8715]], "relaxed_in": "r²SCAN+rVV10", "before_relaxation": {"source": "a calculated one from the Open Quantum Materials Database", "space_group": "P-4m2", "cell": {"a": 4.109, "c": 8.141}, "sites": [["Sr", "2g", 0, 0.5, 0.31], ["Co", "1a", 0, 0, 0], ["Ru", "1b", 0.5, 0.5, 0], ["Si", "2g", 0, 0.5, 0.861]]}}, "notes_on_the_results": {"notes": ["The strongest bonds, judged by their lengths, form layers, and the shortest contact between those is Sr–Sr at 4.48 Å.", "The formation energy is relative to fcc Sr (ferromagnetic in r²SCAN+rVV10, unlike the real metal; the moments lower that metal by about 8 meV per Sr atom), ferromagnetic fcc Co (lower in r²SCAN+rVV10 than its usual form), hcp Ru and diamond Si.", "The magnetic order is undecided, since no order with opposed spins was tried. DFT often gives a metal weak moments that the real one lacks, so this one's may not be real.", "The Sr–Sr contact of 4.48 Å isn't counted as a bond, but is at most 5% longer than the bonds in Sr metal, so the crystal's bonding may well be three-dimensional after all."]}, "run_times": {"relaxation_and_ground_state": ["The learned potential PET-OMat, first guess at the structure, which DFT may not use (6 atoms): 9 s on 4 vCPUs (AMD EPYC).", "r²SCAN+rVV10 single point, 5 runs (6 atoms): from 8 s (216 k-points, light settings) to 15 s (216 k-points, spin-polarised, light settings) on 4 vCPUs (AMD EPYC), summing to 59 s.", "r²SCAN+rVV10 relaxation, 2 runs (6 atoms, spin-polarised): 17 s (294 k-points, 6 steps) and 28 s (576 k-points, 5 steps) on 16 vCPUs (AMD EPYC).", "r²SCAN+rVV10 single point with band energies (6 atoms, 576 k-points, bands at 160 k-points, spin-polarised): 21 s on 16 vCPUs (AMD EPYC).", "Together these used 22 vCPU-minutes."]}}